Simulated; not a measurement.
{"formula": "Ti2Pd9In", "space_group": "P4/mmm", "property": "orbital make-up of the electronic states", "method": {"name": "r²SCAN, with Löwdin's projections of the states", "program": "our DFT code", "known_error": "In our tests on 61 crystals, our DFT code and VASP agreed within 0.05 eV on a centre and 1 point on a share nine times in ten, but another choice of orbitals often changes a share by 10 to 60% of itself, and typically moves a centre by 0.1 eV, or by 0.3 for an early metal's d and 0.7 for a metal's p."}, "notes": ["Our DFT code projects the states on free atoms' orbitals, made orthogonal by Löwdin's method, and our own script averages over energy, so counts and shares are approximate.", "A shell's centre is the mean energy of the middle 80% of its filled states, over all its element's atoms, and its marks are the means around their 10% and 90% points. Its count includes its share of the bonds, so a formally empty shell has one too.", "Energies are from the Fermi level, and states are counted down to −12 eV, or −17 for Ti 3d, In 5s and In 5p. A shell may have gaps between its marks, so its centre is a mean and needn't be a level. Weight in a distant band can pull a mark far out, and the centre too.", "Densities of states are of both spins, and are converged to about 5%, except beside narrow peaks and in dips. Those at the Fermi level are averaged over about 0.1 eV, so beside a steep edge they take in its tail.", "The rest of the states lies in shells that aren't named, such as most elements' outer s, or in no orbital, as between the atoms. Most metals' empty p shells aren't projected on, so their neighbours' counts and shares take in part of that weight.", "These states are calculated without spin–orbit coupling, which would split In 5p."], "values": {"filled_shells": {"Ti 3d": {"electrons_per_atom": 2.6, "centre_eV": -2.54, "lower_mark_eV": -4.8, "upper_mark_eV": -0.5}, "Pd 4d": {"electrons_per_atom": 9.3, "centre_eV": -2.97, "lower_mark_eV": -4.8, "upper_mark_eV": -1.0}, "In 5s": {"electrons_per_atom": 1.2, "centre_eV": -5.72, "lower_mark_eV": -8.0, "upper_mark_eV": -0.8}, "In 5p": {"electrons_per_atom": 1.9, "centre_eV": -3.77, "lower_mark_eV": -5.9, "upper_mark_eV": -1.1}}, "states_at_the_fermi_level_per_eV_per_atom": 0.3, "mean_states_per_eV_per_atom_in_ranges_from_the_fermi_level": {"−1.5 to 0 eV": 0.96, "−0.3 to 0 eV": 0.59, "0 to 0.3 eV": 0.16, "0 to 1.5 eV": 0.8}, "shares_at_the_fermi_level_percent": {"Pd 4d": 45, "Ti 3d": 27, "In 5p": 4, "In 5s": 2, "the rest": 22}, "states_at_the_fermi_level_per_eV_per_atom_of_its_element": {"Ti 3d": 0.49, "Pd 4d": 0.18, "In 5s": 0.061, "In 5p": 0.15}}, "structure": {"cell": {"a": 3.926, "c": 11.805}, "sites": [["Ti", "2g", 0, 0, 0.3323], ["Pd", "1c", 0.5, 0.5, 0], ["Pd", "2e", 0, 0.5, 0.5], ["Pd", "2h", 0.5, 0.5, 0.3375], ["Pd", "4i", 0, 0.5, 0.1764], ["In", "1a", 0, 0, 0]], "relaxed_in": "r²SCAN", "starting_structure": "a calculated one from the Alexandria database"}, "ground_state": {"method": "r²SCAN", "program": "our DFT code", "energy_above_hull_meV_per_atom": 0, "magnetic_order": "none"}, "notes_on_the_results": {"notes": ["Within 1.5 eV of the Fermi level the density of states, per eV and atom and averaged over about 0.1 eV, is highest (1.80) at +1.25 eV. Within 1.5 eV of the Fermi level it is lowest (0.095) at +0.50 eV."]}, "run_times": {"this_property": ["Our DFT code, r²SCAN single point with density of states (12 atoms, 243 k-points, 1,734-point k-mesh for the density of states): 42 s on 16 vCPUs (Intel Xeon)."]}}